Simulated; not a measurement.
{"formula": "ZnAl2Se4", "space_group": "I-4", "property": "Seebeck coefficient against doping and temperature", "of": {"carriers": "electrons"}, "method": {"name": "Boltzmann equation at a constant relaxation time, on HSE06's bands with spin–orbit coupling, as our own script fitted them to its levels and r²SCAN's", "program": "The DFT code and BoltzTraP2 26.3.1", "known_error": "In our only tests with gaps over 1 eV in r²SCAN, on three oxides and TiCoSb, whose gaps reach 2.2 eV, it fell short of all 14 measured coefficients, typically by a third."}, "notes": ["BoltzTraP2 interpolated the bands from 278 k-points that symmetry leaves distinct, and misses further points near the edges by about 1 meV.", "Each mass is that of one parabolic band with as many electrons and the same conductivity or Seebeck coefficient.", "The values without an axis are for grains of all orientations side by side.", "While one sign of carrier conducts, the coefficient depends on how the relaxation time changes with energy, and not on its length. The second set of values has scattering in proportion to the density of states, which in doped crystals missed measurements by more, nearly always falling short, and sometimes had the wrong sign.", "Doping only moves the Fermi level in the static crystal's bands, which is crude at 10²¹ per cm³. Phonon drag and polarons are left out, and whether the crystal can be so doped or so heated isn't calculated.", "The remaining notes are on the crystal's structure and ground state.", "The gap in r²SCAN is typically 20 to 30% too narrow, by our tests."], "caution": "Some of these results are doubtful; see the notes after them.", "values": {"net_doping_per_cm3": [1e+18, 1e+19, 1e+20, 1e+21], "seebeck_coefficient_microvolt_per_K": {"300 K": [-298, -125, -36, null], "600 K": [-391, -204, -86, null], "900 K": [-463, -273, -144, null]}, "seebeck_coefficient_with_scattering_by_density_of_states_microvolt_per_K": {"300 K": [-246, -84, -8, null], "600 K": [-333, -148, -15, null], "900 K": [-385, -194, -37, null]}, "seebeck_coefficient_by_axis_microvolt_per_K": {"a": {"300 K": [-299, -125, -36, null], "600 K": [-392, -204, -83, null], "900 K": [-462, -272, -139, null]}, "c": {"300 K": [-295, -122, -36, null], "600 K": [-388, -201, -96, null], "900 K": [-467, -278, -161, null]}}, "conductivity_over_relaxation_time_1e18_per_ohm_m_s": {"300 K": [0.13, 1.2, 9.3, null], "600 K": [0.12, 1.1, 9.1, null], "900 K": [0.11, 1.0, 8.6, null]}, "conductivity_over_relaxation_time_by_axis_1e18_per_ohm_m_s": {"a": {"300 K": [0.15, 1.4, 11, null], "600 K": [0.14, 1.3, 11, null], "900 K": [0.12, 1.2, 9.9, null]}, "c": {"300 K": [0.09, 0.84, 6.1, null], "600 K": [0.081, 0.77, 6.1, null], "900 K": [0.073, 0.71, 6.1, null]}}, "fermi_level_above_the_conduction_band_bottom_eV": {"300 K": [-0.02, 0.07, 0.3, null], "600 K": [-0.1, 0.04, 0.28, null], "900 K": [-0.21, -0.02, 0.25, null]}, "conductivity_mass_in_electron_masses": {"300 K": [0.22, 0.23, 0.3, null], "600 K": [0.24, 0.25, 0.31, null], "900 K": [0.27, 0.27, 0.33, null]}, "seebeck_mass_in_electron_masses": {"300 K": [0.22, 0.22, 0.26, null], "600 K": [0.23, 0.23, 0.32, null], "900 K": [0.26, 0.27, 0.41, null]}, "highest_power_factor_over_relaxation_time_1e10_W_per_m_K2_s": {"300 K": 7.0, "600 K": 25, "900 K": 50}, "doping_at_that_power_factor_per_cm3": {"300 K": 4e+20, "600 K": 4e+20, "900 K": 5e+20}, "seebeck_coefficient_at_that_power_factor_microvolt_per_K": {"300 K": -51, "600 K": -89, "900 K": -118}, "with_a_coefficient_of_at_least_100_microvolt_per_K": {"highest_power_factor_over_relaxation_time_1e10_W_per_m_K2_s": {"300 K": 1.9, "600 K": 5.6}, "doping_at_that_power_factor_per_cm3": {"300 K": 8e+18, "600 K": 6e+19}, "seebeck_coefficient_at_that_power_factor_microvolt_per_K": {"300 K": -137, "600 K": -100}}, "gap_of_these_bands_eV": 3.17}, "structure": {"cell": {"a": 5.571, "c": 10.909}, "sites": [["Zn", "2a", 0, 0, 0], ["Al", "2b", 0, 0, 0.5], ["Al", "2c", 0, 0.5, 0.25], ["Se", "8g", 0.2385, 0.2511, 0.6313]], "relaxed_in": "r²SCAN", "starting_structure": "a measured one from the Crystallography Open Database"}, "ground_state": {"method": "r²SCAN", "program": "dft", "energy_above_hull_meV_per_atom": 0, "magnetic_order": "none"}, "notes_on_the_results": {"notes": ["The bands are r²SCAN's, corrected by a fit to HSE06's own levels at 44 k-points. Near the edges the fit misses a point that is left out of it by about 1 meV, on average.", "The bands have a gap of 3.17 eV, against a gap of 2.75 eV in r²SCAN with spin–orbit coupling.", "Within 0.3 eV of their bottom, the conduction bands have minima at Γ (one valley).", "A null Seebeck coefficient at one doping is where the Fermi level would lie over 0.5 eV beyond the gap, which wasn't calculated.", "The highest power factor is sought among the dopings of 10¹⁷ to 10²¹ per cm³ that give the coefficient the carriers' own sign, and leave the Fermi level within 0.5 eV of the gap. At 300, 600 and 900 K it is still rising at one of those limits. At 300 and 600 K its coefficient is under 100 μV/K in size, so the carriers' own conduction of heat would leave a poor thermoelectric.", "The remaining notes are on the crystal's structure and ground state.", "Only estimates put some other structures of this formula higher, so one may still be lower. They rest partly on a stored DFT result in the DFT code's r²SCAN+rVV10, shifted by a fit to the scale of the DFT code's r²SCAN, and partly on a structure that a learned potential relaxed, and DFT didn't."]}, "run_times": {"this_property": ["r²SCAN+SOC single point with band energies, 3 runs (7 atoms, 4×4×4 k-mesh): from 13 s (bands at 39 k-points) to 32 s (bands at 132 k-points) on 16 vCPUs (AMD EPYC), summing to 71 s.", "r²SCAN+SOC single point with band energies, 4 runs (7 atoms, 4×4×4 k-mesh): from 16 s (bands at 3 k-points) to 22 s (bands at 8 k-points) on 4 vCPUs (AMD EPYC), summing to 74 s.", "Gaussian-process model of a hybrid's correction to the bands, 3 runs: 1 to 2 s each on 4 vCPUs (Intel Xeon), summing to 5 s.", "HSE06+SOC single point with band energies, 2 runs (7 atoms, 32 k-points, light settings): 87 s (bands at 16 k-points) and 2.1 min (bands at 20 k-points) on 16 vCPUs (AMD EPYC).", "BoltzTraP2, band interpolation and Boltzmann transport (7 atoms, 14 bands, 278 irreducible k-points): 15 s on 4 vCPUs (Intel Xeon).", "BoltzTraP2, band interpolation and search for valleys (7 atoms, 14 bands, 278 irreducible k-points): 11 s on 4 vCPUs (Intel Xeon).", "Together these used 84 vCPU-minutes."]}}